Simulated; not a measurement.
{"formula": "C2H6AlF4N5", "space_group": "Fdd2", "property": "relaxed structure and formation energy", "method": {"name": "r²SCAN+rVV10", "program": "dft", "known_error": "On molecular and organic crystals with hydrogen in our tests, none with a Hubbard U, it put 14 formation energies 0.1 eV per atom below their measured enthalpies, and made volumes 5% too small, on average. Its competing phases and elements may have used any of our builds. Put on one zero, their energies agreed within 0.13 meV per atom in nine of ten, but about one magnetic run in fifty ended in another state."}, "notes": ["The hull is built from a list of measured and predicted phases of these elements, in the same method. Most of those were relaxed by a learned potential and then loosely by DFT, which in a few left the potential's cell as it was.", "The formation energy leaves out zero-point energy, which matters with so much hydrogen, and in our tests those of compounds rich in N–H bonds lay 0.06 to 0.19 eV per atom below their measured enthalpies.", "An organic compound can lie far above the hull and still keep, since its bonds change only over high barriers.", "The groups are judged by their atoms' distances, and leave out bonds to metals.", "A label such as C1 counts that element's sites, in the structure's order.", "The formation energy is relative to fcc Al, graphite, N₂ molecules, H₂ molecules and F₂ molecules.", "Our list of phases has no other structure of this formula, so none was compared.", "The gap in r²SCAN+rVV10 is typically 20 to 30% too narrow, by our tests."], "structure": {"cell": {"a": 20.472, "b": 35.799, "c": 3.597}, "sites": [["Al", "16b", 0.0668, 0.0139, 0.038], ["C", "16b", 0.0158, 0.3309, 0.8319], ["C", "16b", 0.0588, 0.3868, 0.9039], ["N", "16b", -0.001, 0.1109, 0.2375], ["N", "16b", 0.012, 0.2936, 0.8467], ["N", "16b", 0.0275, 0.146, 0.189], ["N", "16b", 0.0697, 0.35, 0.96], ["N", "16b", 0.0985, 0.4142, 0.0049], ["H", "16b", 0.0255, 0.0878, 0.1683], ["H", "16b", 0.0329, 0.2183, 0.3202], ["H", "16b", 0.0449, 0.2796, 1.0041], ["H", "16b", 0.0877, 0.4407, 0.9337], ["H", "16b", 0.1092, 0.3376, 0.0868], ["H", "16b", 0.1085, 0.1585, 0.8867], ["F", "16b", 0.0208, 0.4695, 0.5419], ["F", "16b", 0.0633, 0.0138, 0.5384], ["F", "16b", 0.0911, 0.061, 0.0472], ["F", "16b", 0.1071, 0.2429, 0.2782]], "relaxed_in": "r²SCAN+rVV10", "before_relaxation": {"source": "a measured one from the Crystallography Open Database", "space_group": "Fdd2", "cell": {"a": 20.746, "b": 35.934, "c": 3.59}, "sites": [["Al", "16b", 0.0661, 0.0143, 0], ["C", "16b", 0.0122, 0.3311, 0.8381], ["C", "16b", 0.0553, 0.3864, 0.9268], ["N", "16b", 0.0019, 0.1107, 0.2754], ["N", "16b", 0.0076, 0.2942, 0.8467], ["N", "16b", 0.0309, 0.1455, 0.2145], ["N", "16b", 0.0657, 0.3494, 0.9648], ["N", "16b", 0.0954, 0.4129, 0.0235], ["H", "16b", 0.0197, 0.0898, 0.2194], ["H", "16b", 0.0265, 0.2166, 0.2646], ["H", "16b", 0.0389, 0.2811, 0.9343], ["H", "16b", 0.0851, 0.4358, 0.9888], ["H", "16b", 0.1, 0.3392, 0.0529], ["H", "16b", 0.118, 0.1574, 0.8716], ["F", "16b", 0.0207, 0.4704, 0.5028], ["F", "16b", 0.0625, 0.0145, 0.5018], ["F", "16b", 0.0889, 0.0611, 0.0051], ["F", "16b", 0.1092, 0.2444, 0.2379]]}}, "values": {"formation_energy_eV_per_atom": -1.193, "energy_above_hull_meV_per_atom": 91, "cohesive_energy_eV_per_atom": 4.57, "band_gap_eV": 4.73, "gap_is_direct": false, "least_direct_gap_eV": 4.8, "density_g_per_cm3": 2.05, "volume_Å3_per_atom": 9.15, "magnetic_order": "none", "covalent_groups_of_non_metals_per_formula_unit": {"C2H6N5": 1}, "dimensions_of_bonding": 1, "is_polar": true, "nearest_neighbours_Å": {"N–H": 1.01, "C–N": 1.32, "H–F": 1.58, "Al–F": 1.73}, "neighbours": {"Al": "6 F at 1.73 to 1.89 Å [AlF₆ octahedron, angles 78 to 99°]", "C1 and C2": "3 N at 1.32 to 1.38 Å", "N1": "1 H at 1.02 Å, 1 C at 1.33 Å and 1 N at 1.39 Å (C–N–N 112°)", "N2 and N5": "2 H at 1.01 to 1.02 Å (117 to 120° apart) and 1 C at 1.32 to 1.34 Å", "N3": "1 C at 1.32 Å and 1 N at 1.39 Å (C–N–N 104°)", "N4": "1 H at 1.03 Å and 2 C at 1.35 and 1.38 Å (C–N–C 108°)", "H1 and H5": "1 N at 1.02 to 1.03 Å, facing 1 F at 1.58 to 1.71 Å (N–H···F 159 to 167°)", "H2": "1 N at 1.02 Å, facing 1 F at 1.76 Å (N–H···F 175°)", "H3 and H4": "1 N at 1.01 Å, facing 1 F at 2.08 to 2.22 Å (N–H···F 137 to 170°)", "H6": "1 N at 1.02 Å, facing 1 N at 2.03 Å (N–H···N 175°)", "F1": "2 Al at 1.85 and 1.89 Å (102° apart)", "F2": "2 Al at 1.80 Å (175° apart)", "F3": "1 H at 1.58 Å (bonded to another atom) and 1 Al at 1.76 Å", "F4": "1 Al at 1.73 Å"}, "shortest_distances_of_other_pairs_Å": {"Al–Al": 2.91}, "lowest_mixture_of_other_formulas": [{"formula": "NH4Al(NH3)F4", "space_group": "P-1", "share_of_atoms": 0.518, "formation_energy_eV_per_atom": -1.681, "structure_is_by_analogy": true}, {"formula": "N2", "space_group": "P4_2/mnm", "share_of_atoms": 0.185, "formation_energy_eV_per_atom": -0.047, "structure_is_from": "the Materials Project"}, {"formula": "NH4AlF4", "space_group": "P4_2/mbc", "share_of_atoms": 0.185, "formation_energy_eV_per_atom": -2.181, "structure_is_from": "the Materials Project"}, {"formula": "C", "share_of_atoms": 0.111}], "energy_above_that_mixture_meV_per_atom": 91}, "measured": ["Measured at 293 K: a = 20.746 Å, b = 35.934 Å and c = 3.590 Å (Cadiau et al., Crystal Growth & Design, 2010; COD 4506125). The relaxed volume is 1.5% smaller. In the measured cell, the relaxed fractional coordinates put every atom but H within 0.18 Å of its measured place, and every H within 0.29 Å. A measured place of H is often rough, above all where it was found with X-rays, which hardly see H and put it too near the atom that it is bonded to.", "Measured: volume 9.29 Å³/atom (293 K, diffraction)."], "notes_on_the_results": {"notes": ["DFT reaches this structure both by itself and after a learned potential has taken the relaxation's first steps. No distortion of lower symmetry was looked for, except any that an order of spins or orbitals brings, so the crystal may be unstable against one.", "Through its 6 F, Al shares an edge with 1 Al, and corners with 2 Al (Al–F–Al 175°). Through its 3 N, each C shares a corner with 1 C (C–N–C 108°).", "The strongest bonds, judged by their lengths, form chains and separate C₂H₆N₅ groups, and the shortest contact between those is H–F at 1.58 Å. Between atoms other than H it is N–F at 2.60 Å.", "The relaxed crystal is itself among the listed phases, and the Materials Project or the COD lists a sample in its space group.", "No moments survive from a start with parallel spins.", "The band gap is indirect, from Γ to the zone-boundary point k = (0.5, 0.5, 0.5). The least direct gap lies at a point near k = (0.43, 0, 0.05). Here k is in the reciprocal axes of the conventional cell."]}, "run_times": {"relaxation_and_ground_state": ["The learned potential PET-MAD, first guess at the structure, which DFT may not use (72 atoms): 32 s on 4 vCPUs (AMD EPYC).", "r²SCAN+rVV10 single point, 2 runs (72 atoms, 40 k-points, spin-polarised): 42 to 43 s each on 16 vCPUs (AMD EPYC).", "r²SCAN+rVV10 relaxation, 3 runs (72 atoms): from 28 s (12 k-points, 11 steps) to 98 s (40 k-points, 13 steps) on 16 vCPUs (AMD EPYC), summing to 2.7 min.", "r²SCAN+rVV10 single point with band energies, 2 runs (72 atoms, 40 k-points): 35 s (bands at 30 k-points) and 37 s (bands at 21 k-points) on 16 vCPUs (AMD EPYC).", "Together these used 88 vCPU-minutes."]}}